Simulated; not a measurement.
{"formula": "BaIn2O4", "space_group": "P2_1/m", "property": "point defect", "of": {"defect": "interstitial In"}, "method": {"name": "HSE06 supercell at one k-point, with the atoms held where r²SCAN left them after a search in PBEsol, and corrected for its size", "program": "VASP 6.6.1, with our DFT code for the band gap and the permittivities, and pydefect 0.10.1 for the correction"}, "notes": ["Charges from +3 to +1 were calculated, in a supercell of 70 atoms whose images lie 10.2 Å apart. There, at one mean-value k-point, away from Γ, VASP relaxed eight defect structures with PBEsol, and then, with r²SCAN, the best at each charge that the defect held. A relaxation stops, often at its first step in the second functional, once it is predicted to gain under 4 meV more in the first or 8 meV in the second, and that gain is counted. One that runs out of steps may have up to 50 meV left. The size correction (after Kumagai and Oba) uses a static permittivity of 10.5 to 13.6 by axis.", "Only its likeliest places were calculated, so a lower one may have been missed. Only the nearest neighbours are listed, so longer bonds may be left out.", "The remaining notes are on the crystal's structure and ground state.", "The gap in r²SCAN is typically 20 to 30% too narrow, by our tests."], "caution": "Some of these results are doubtful; see the notes after them.", "values": {"host_band_gap_eV": 3.7, "stable_charges": null, "transition_levels": [{"charges": "+3/+1", "above_valence_band_eV": 1.94, "below_conduction_band_eV": 1.76}, {"charges": "+1/0", "above_valence_band_eV": null, "below_conduction_band_eV": null}]}, "structure": {"cell": {"a": 6.379, "b": 4.352, "c": 8.09, "beta": 101.19}, "sites": [["Ba", "2e", 0.2315, 0.25, 0.4267], ["In", "2e", 0.3457, 0.25, 0.8684], ["In", "2e", 0.8442, 0.25, 0.8883], ["O", "2e", 0.0396, 0.25, 0.6946], ["O", "2e", 0.1454, 0.25, 0.0702], ["O", "2e", 0.5593, 0.25, 0.6895], ["O", "2e", 0.6376, 0.25, 0.0693]], "relaxed_in": "r²SCAN", "starting_structure": "a calculated one from the Open Quantum Materials Database"}, "ground_state": {"method": "r²SCAN", "program": "our DFT code", "energy_above_hull_meV_per_atom": 0, "magnetic_order": "none"}, "notes_on_the_results": {"notes": ["VASP then ran HSE06 on three of the defect's structures and on the perfect cell, with the atoms held. Those are the states that were stable in r²SCAN or might become so, and the hybrid hasn't tested any other charge. The valence-band top is the perfect cell's highest level, moved by r²SCAN's step from its k-point to the true top, and the gap of 3.7 eV is HSE06's by our DFT code.", "The study in r²SCAN has these doubts. No charge more negative than +1 was calculated. The defect may rearrange again to take more carriers, so which of those are stable isn't known. The hybrid ran only on its structures, so a level beside a charge of 0 isn't settled here either.", "As the Fermi level rises through the gap, the defect's charge seems to go from +3 to +1, then 0. (+3/+1) lies 1.94 eV above the valence-band top and 1.76 eV below the conduction-band bottom. It takes more than one electron at once, but there the charge +2 lies 0.06 eV higher, so near that a negative U isn't shown. (+1/0) is shallow: no supercell had that charge, and a hydrogen-like model with a calculated band mass of 0.34 free-electron masses binds it by roughly 0.03 eV. No negative state was found to be stable in the gap.", "Counting from the valence-band top, the study from r²SCAN's energies, in the same gap, has (+3/+1) at 1.96 eV; (+1/0) shallow, about 0.03 eV from the conduction-band bottom by a hydrogen-like model. Not all of that study's levels are settled.", "At a charge of +3, it has 5 O at 2.04 to 2.26 Å. At a charge of +1, it has 3 O at 2.10 to 2.48 Å.", "No run was made at a charge of 0, so a deeper state there isn't ruled out. No run was made at a negative charge, since the search stops where PBEsol shows no level of the defect's own for more electrons, so such a state isn't ruled out. No search was made for a distortion that traps its electron on the host's atoms, and one so light is taken to stay free.", "HSE06 often makes so wide a gap too narrow, by a few tenths of an eV or, in the widest, by over 2 eV, so levels may lie further from one edge or both than is given, and one just inside the true gap may be missed."], "on_the_method": {"known_error": "This sort of defect wasn't checked systematically, but donors' levels deeper than 0.1 eV were 0.3 eV from measured ones on average, and anion vacancies' 0.5 eV."}}, "run_times": {"this_property": ["Our DFT code, r²SCAN single point (14 atoms, 48 k-points): 9 s on 4 vCPUs (AMD EPYC).", "Our DFT code, HSE06 single point with band energies (14 atoms, 50 k-points, bands at 1 k-point): 73 s on 16 vCPUs (AMD EPYC).", "Our DFT code, r²SCAN single point with band energies (14 atoms, 80 k-points, bands at 4 k-points): 11 s on 4 vCPUs (AMD EPYC).", "Our DFT code, r²SCAN DFPT Γ-point phonons, permittivity and Born charges with their ground state (14 atoms, 72 k-points, further k-points of its own for the field's response): 38 s on 16 vCPUs (AMD EPYC).", "pydefect, finite-size charge corrections, 14 runs: 2 to 3 s each on 4 vCPUs (AMD EPYC), summing to 31 s.", "Its runs, timed or not, include those on the perfect crystal, and the semilocal search for the defect's structures."]}}